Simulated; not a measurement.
{"formula": "Pu3BrCl7", "space_group": "P3m1", "property": "orbital make-up of the electronic states", "method": {"name": "r²SCAN+rVV10, with Löwdin's projections of the states", "program": "our DFT code", "known_error": "In our tests on 61 crystals, our DFT code and VASP agreed within 0.05 eV on a centre and 1 point on a share nine times in ten, but another choice of orbitals often changes a share by 10 to 60% of itself, and typically moves a centre by 0.1 eV, or by 0.3 for an early metal's d and 0.7 for a metal's p."}, "notes": ["Our DFT code projects the states on free atoms' orbitals, made orthogonal by Löwdin's method, and our own script averages over energy, so counts and shares are approximate.", "A shell's centre is the mean energy of the middle 80% of its filled states, over all its element's atoms, and its marks are the means around their 10% and 90% points. Its count includes its share of the bonds, so a formally empty shell has one too.", "Energies are from the Fermi level, and states are counted down to −12 eV, or −17 for Pu 6d, Br 4p and Cl 3p. A shell may have gaps between its marks, so its centre is a mean and needn't be a level. Weight in a distant band can pull a mark far out, and the centre too.", "In reality the 5f states of Pu are much changed by spin–orbit coupling and by correlation, which are left out, so their figures are only a rough guide.", "Densities of states are of both spins, and are converged to about 5%, except beside narrow peaks and in dips. Those at the Fermi level are averaged over about 0.1 eV, so beside a steep edge they take in its tail.", "The rest of the states lies in shells that aren't named, such as most elements' outer s, or in no orbital, as between the atoms. Most metals' empty p shells aren't projected on, so their neighbours' counts and shares take in part of that weight.", "The d shell of Pu is wide enough to take in part of the neighbours' states, so its weight in the filled states and at the Fermi level can be too high.", "These states are calculated without spin–orbit coupling, which would split Br 4p.", "The remaining notes are on the crystal's structure and ground state.", "A partly filled 5f shell has several states in r²SCAN, and a calculation can end in one that is up to 0.1 eV per atom above the lowest, with another gap and another ranking of the magnetic orders. In our tests, r²SCAN's volumes for metals with moments on plutonium ran from 6% too small to 10% too large. In our tests, r²SCAN put plutonium's dihalides, Pu₂Cl₅ and Pu₂Br₅ 50 to 150 meV per atom below mixtures of the metal and the trihalide. That is doubtful, since a study of the phase diagram of Pu and PuCl₃ found no lower chloride (Los Alamos report LADC-5728).", "The ground state's moments on plutonium are the spins alone, without the orbital moments that spin–orbit coupling brings. The real moments on plutonium, and their order, may be quite different, and in many such metals they vanish.", "Without a U, r²SCAN+rVV10 can turn an insulating oxide or halide with moments into a metal.", "r²SCAN+rVV10 can give a metal moments that are too large, or that the real one lacks, and can choose the wrong order."], "caution": "The crystal's structure or ground state is in some doubt; see the notes after the results.", "values": {"filled_shells": {"Pu 6d": {"electrons_per_atom": 1.5, "centre_eV": null, "lower_mark_eV": null, "upper_mark_eV": -4.4}, "Pu 5f": {"electrons_per_atom": 5.5, "centre_eV": -1.09, "lower_mark_eV": -2.4, "upper_mark_eV": -0.5}, "Br 4p": {"electrons_per_atom": 5.2, "centre_eV": -4.97, "lower_mark_eV": -5.9, "upper_mark_eV": -4.1}, "Cl 3p": {"electrons_per_atom": 5.3, "centre_eV": -4.8, "lower_mark_eV": -5.9, "upper_mark_eV": -4.0}}, "states_at_the_fermi_level_per_eV_per_atom": 0.92, "mean_states_per_eV_per_atom_in_ranges_from_the_fermi_level": {"−1.5 to 0 eV": 0.86, "−0.3 to 0 eV": 0.3, "0 to 0.3 eV": 0.62, "0 to 1.5 eV": 0.37}, "shares_at_the_fermi_level_percent": {"Pu 5f": 94, "Cl 3p": 3, "Pu 6d": 2, "the rest": 1}, "states_at_the_fermi_level_per_eV_per_atom_of_its_element": {"Pu 6d": 0.07, "Pu 5f": 3.16, "Br 4p": 0.039, "Cl 3p": 0.039}}, "structure": {"cell": {"a": 8.44, "c": 5.893}, "sites": [["Pu", "3d", 0.1682, 0.8318, 0], ["Br", "1a", 0, 0, 0.2831], ["Cl", "1b", "1/3", "2/3", 0.7487], ["Cl", "3d", 0.4867, 0.5133, 0.2457], ["Cl", "3d", 0.843, 0.157, 0.7678]], "relaxed_in": "r²SCAN+rVV10", "starting_structure": "a calculated one from the Alexandria database"}, "ground_state": {"method": "r²SCAN+rVV10", "program": "our DFT code", "energy_above_hull_meV_per_atom": 126, "magnetic_order": "ferromagnetic", "kind_of_order_is_decided_in_this_method": false}, "notes_on_the_results": {"notes": ["Part of Pu 6d lies far down, among the s bands, which pull its lower mark down to −16.8 eV, and can pull its centre too, which comes out at −6.76 eV, so neither is given as a value.", "Within 1.5 eV of the Fermi level the density of states, per eV and atom and averaged over about 0.1 eV, is highest (2.13) at −0.70 eV. It stays above half of that from −0.83 to −0.58 eV. Unaveraged, it is under 0.002, as in a gap or a very light band, from about +0.63 to +1.03 eV.", "The remaining notes are on the crystal's structure and ground state.", "The magnetic order is undecided, since the lowest states are too close to rank with confidence.", "A distortion to a lower symmetry strains the crystal by up to 1.0% and shifts atoms by up to 0.04 Å, which is averaged out in the structure that is given.", "The ground state's Fermi level lies less than 0.1 eV above a gap of about 0.6 eV, with 1 electron between them for every 11 atoms. DFT can miss strong correlation in the 5f bands of plutonium, so the real states at the Fermi level may be quite different."]}, "run_times": {"this_property": ["Our DFT code, r²SCAN+rVV10 single point with density of states (22 atoms, 5×5×5 k-mesh, 10×10×10 k-mesh for the density of states, spin-polarised): 37 min on 16 vCPUs (Intel Xeon)."]}}